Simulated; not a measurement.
{"formula": "C14H15Br2NO", "space_group": "P-1", "property": "relaxed structure and formation energy", "method": {"name": "r²SCAN+rVV10", "program": "dft", "known_error": "On molecular and organic crystals with hydrogen in our tests, none with a Hubbard U, it put 14 formation energies 0.1 eV per atom below their measured enthalpies, and made volumes 5% too small, on average. Its competing phases and elements may have used any of our builds. Put on one zero, their energies agreed within 0.13 meV per atom in nine of ten, but about one magnetic run in fifty ended in another state."}, "notes": ["The hull is built from a list of measured and predicted phases of these elements, in the same method. Most of those were relaxed by a learned potential and then loosely by DFT, which in a few left the potential's cell as it was.", "The formation energy leaves out zero-point energy, which matters with so much hydrogen.", "The cohesive energy is relative to free atoms, and not to free molecules.", "An organic compound can lie far above the hull and still keep, since its bonds change only over high barriers.", "The groups are judged by their atoms' distances, and leave out bonds to metals.", "A label such as C1 counts that element's sites, in the structure's order.", "The formation energy is relative to graphite, H₂ molecules, O₂ molecules, N₂ molecules and solid Br₂.", "Our list of phases has no other structure of this formula, so none was compared.", "In a crystal of molecules, the gap in r²SCAN+rVV10 was typically 35 to 45% narrower than by G₀W₀ in our tests."], "structure": {"cell": {"a": 5.501, "b": 8.421, "c": 14.466, "alpha": 89.22, "beta": 85.65, "gamma": 74.1}, "sites": [["C", "2i", 0.0116, 0.4674, 0.3424], ["C", "2i", 0.0125, 0.3077, 0.7816], ["C", "2i", 0.0391, 0.6428, 0.3184], ["C", "2i", 0.0611, 0.2327, 0.9699], ["C", "2i", 0.1156, 0.0859, 0.5912], ["C", "2i", 0.1626, 0.6614, 0.0559], ["C", "2i", 0.1795, 0.6259, 0.1495], ["C", "2i", 0.1923, 0.9643, 0.6698], ["C", "2i", 0.2281, 0.5026, 0.592], ["C", "2i", 0.2394, 0.2032, 0.8114], ["C", "2i", 0.2605, 0.1667, 0.9054], ["C", "2i", 0.2828, 0.3255, 0.56], ["C", "2i", 0.4493, 0.9583, 0.7047], ["C", "2i", 0.4669, 0.1215, 0.7471], ["H", "2i", -0.0016, 0.6003, 0.7202], ["H", "2i", 0.0772, 0.9083, 0.4263], ["H", "2i", 0.0464, -0.0081, 0.7276], ["H", "2i", 0.1776, 0.3978, 0.3766], ["H", "2i", 0.1986, 0.8421, 0.6432], ["H", "2i", 0.2103, 0.5847, 0.5324], ["H", "2i", 0.2339, 0.646, 0.3267], ["H", "2i", 0.2459, 0.0446, 0.5302], ["H", "2i", 0.3175, 0.6086, 0.0053], ["H", "2i", 0.3922, 0.5171, 0.6258], ["H", "2i", 0.3671, 0.905, 0.2124], ["H", "2i", 0.436, 0.0858, 0.927], ["H", "2i", 0.4036, 0.0797, 0.3522], ["H", "2i", 0.491, 0.8627, 0.7578], ["H", "2i", 0.4996, 0.2053, 0.6927], ["O", "2i", 0.4457, 0.2558, 0.5], ["N", "2i", 0.1247, 0.2529, 0.6102], ["Br", "2i", 0.0921, 0.1772, 0.0971], ["Br", "2i", 0.4888, 0.4724, 0.1795]], "relaxed_in": "r²SCAN+rVV10", "before_relaxation": {"source": "a measured one from the Crystallography Open Database", "space_group": "P-1", "cell": {"a": 5.631, "b": 8.489, "c": 14.66, "alpha": 88.76, "beta": 84.82, "gamma": 73.87}, "sites": [["C", "2i", 0.0109, 0.4685, 0.3395], ["C", "2i", 0.0125, 0.306, 0.7822], ["C", "2i", 0.0376, 0.6425, 0.3161], ["C", "2i", 0.063, 0.2324, 0.968], ["C", "2i", 0.1174, 0.0896, 0.5914], ["C", "2i", 0.1561, 0.6617, 0.0566], ["C", "2i", 0.1737, 0.6278, 0.148], ["C", "2i", 0.1866, 0.9684, 0.6695], ["C", "2i", 0.2289, 0.5022, 0.5969], ["C", "2i", 0.2357, 0.2011, 0.8105], ["C", "2i", 0.2555, 0.1656, 0.9037], ["C", "2i", 0.2795, 0.3287, 0.5626], ["C", "2i", 0.4351, 0.9572, 0.7045], ["C", "2i", 0.4578, 0.1172, 0.7457], ["H", "2i", 0.0014, 0.5903, 0.7168], ["H", "2i", 0.0522, 0.9062, 0.4236], ["H", "2i", 0.0564, 0.0002, 0.7211], ["H", "2i", 0.1548, 0.4031, 0.3707], ["H", "2i", 0.1873, 0.8582, 0.6484], ["H", "2i", 0.2067, 0.5807, 0.5453], ["H", "2i", 0.2121, 0.642, 0.3246], ["H", "2i", 0.2323, 0.0485, 0.5366], ["H", "2i", 0.2887, 0.6143, 0.012], ["H", "2i", 0.3672, 0.5144, 0.6308], ["H", "2i", 0.391, 0.9077, 0.2209], ["H", "2i", 0.4046, 0.0942, 0.9227], ["H", "2i", 0.4344, 0.0774, 0.3467], ["H", "2i", 0.4673, 0.8707, 0.7518], ["H", "2i", 0.4775, 0.1934, 0.6953], ["O", "2i", 0.4371, 0.2622, 0.5015], ["N", "2i", 0.1252, 0.2558, 0.6115], ["Br", "2i", 0.0946, 0.1798, 0.0942], ["Br", "2i", 0.4788, 0.4772, 0.1769]]}}, "values": {"formation_energy_eV_per_atom": -0.116, "energy_above_hull_meV_per_atom": 197, "cohesive_energy_eV_per_atom": 4.77, "band_gap_eV": 3.83, "gap_is_direct": false, "least_direct_gap_eV": 3.89, "density_g_per_cm3": 1.93, "volume_Å3_per_atom": 9.74, "magnetic_order": "none", "covalent_groups_of_non_metals_per_formula_unit": {"C14H15Br2NO": 1}, "dimensions_of_bonding": 0, "is_polar": false, "nearest_neighbours_Å": {"C–H": 1.08, "C–O": 1.23, "C–N": 1.36, "C–C": 1.38, "C–Br": 1.9}, "neighbours": {"C1, C8, C9, C13 and C14": "2 H at 1.09 to 1.10 Å (105 to 108° apart) and 2 C at 1.51 to 1.56 Å (C–C–C 105 to 115°)", "C2 and C10": "3 C at 1.40 to 1.53 Å", "C3": "1 H at 1.10 Å, 1 N at 1.45 Å and 2 C at 1.53 and 1.56 Å", "C4 and C7": "2 C at 1.38 to 1.40 Å (121 to 124° apart) and 1 Br at 1.90 to 1.91 Å", "C5": "2 H at 1.09 and 1.10 Å (109° apart), 1 N at 1.45 Å and 1 C at 1.52 Å (N–C–C 115°)", "C6 and C11": "1 H at 1.08 Å and 2 C at 1.38 to 1.40 Å (C–C–C 117 to 121°)", "C12": "1 O at 1.23 Å, 1 N at 1.36 Å and 1 C at 1.51 Å", "H1, H2, H3, H4, H5, H6, H7, H8, H9, H10, H11, H12, H13, H14 and H15": "1 C at 1.08 to 1.10 Å", "O": "1 C at 1.23 Å", "N": "3 C (1 at 1.36 and 2 at 1.45 Å)", "Br1 and Br2": "1 C at 1.90 to 1.91 Å"}, "lowest_mixture_of_other_formulas": [{"formula": "C", "share_of_atoms": 0.364}, {"formula": "CH4", "space_group": "I-43m", "share_of_atoms": 0.303, "formation_energy_eV_per_atom": -0.258, "structure_is_from": "the Materials Project"}, {"formula": "NH4Br", "space_group": "P-43m", "share_of_atoms": 0.182, "formation_energy_eV_per_atom": -0.6, "structure_is_from": "the Materials Project"}, {"formula": "(H3O)Br", "space_group": "R3m", "share_of_atoms": 0.151, "formation_energy_eV_per_atom": -0.827, "structure_is_from": "the Materials Project"}], "energy_above_that_mixture_meV_per_atom": 197}, "measured": ["Measured at 150 K: a = 5.631 Å, b = 8.489 Å, c = 14.660 Å, α = 88.76°, β = 84.82° and γ = 73.87° (King et al., Organic & biomolecular chemistry, 2011; COD 7151656). The relaxed volume is 4.2% smaller. In the measured cell, the relaxed fractional coordinates put every atom but H within 0.09 Å of its measured place, and every H within 0.20 Å. A measured place of H is often rough, above all where it was found with X-rays, which hardly see H and put it too near the atom that it is bonded to."], "notes_on_the_results": {"notes": ["DFT reaches this structure both by itself and after a learned potential has taken the relaxation's first steps. No distortion of lower symmetry was looked for, except any that an order of spins or orbitals brings, so the crystal may be unstable against one.", "The strongest bonds, judged by their lengths, form separate C₁₄H₁₅ONBr₂ groups, and the shortest contact between those is H–H at 2.17 Å. Between atoms other than H it is C–O at 3.27 Å.", "No moments survive from a start with parallel spins.", "The band gap is indirect, from the zone-boundary point k = (0, 0.5, −0.5) to Γ. The least direct gap lies at a point near k = (−0.01, 0.27, 0.46). Here k is in the reciprocal axes of the conventional cell."]}, "run_times": {"relaxation_and_ground_state": ["The learned potential PET-MAD, first guess at the structure, which DFT may not use (66 atoms): 55 s on 4 vCPUs (AMD EPYC).", "r²SCAN+rVV10 single point, 2 runs (66 atoms, 16 k-points, spin-polarised): 26 to 47 s each on 16 vCPUs (Intel Xeon).", "r²SCAN+rVV10 relaxation, 4 runs (66 atoms): from 19 s (12 k-points, 9 steps) to 48 s (80 k-points, 2 steps) on 16 vCPUs, summing to 2.3 min.", "r²SCAN+rVV10 single point with band energies, 3 runs (66 atoms, 16 k-points): from 28 s (bands at 59 k-points) to 61 s (bands at 82 k-points) on 16 vCPUs (Intel Xeon), summing to 2.1 min.", "Together these used 94 vCPU-minutes."]}}